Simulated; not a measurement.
{"formula": "Pd8Ga2As", "space_group": "C2/m", "property": "Bader charges", "method": {"name": "r²SCAN, with Bader's analysis of the density", "program": "our DFT code", "known_error": "In our tests on over 100 crystals, our DFT code's and VASP's mean charges of an element differed by 0.01 e in the median, and by about 0.3 e at most, in perchlorates, where our DFT code's match a calculation with all the electrons."}, "notes": ["Sites are numbered by element in the order of the structure's list, and are given only where an element's atoms differ by 0.05 e or more.", "A Bader charge is not an oxidation state: in a salt it's usually smaller, and in an alloy it also counts how the atoms share the space.", "Our own script averages the atoms' charges, and gives any maximum of the density on a bond between two like atoms of a non-metal or metalloid to those atoms.", "Electrons between the atoms, as in an electride, count as an atom's unless the density has a maximum there."], "values": {"mean_charges_e": {"Pd": -0.19, "Ga": 0.67, "As": 0.2}, "charges_of_unlike_sites_e": {"Pd1": -0.15, "Pd2": -0.26, "Pd3": -0.23, "Pd4": -0.13}, "mean_basin_volumes_Å3": {"Pd": 16.4, "Ga": 11.2, "As": 13.9}}, "structure": {"cell": {"a": 15.237, "b": 4.108, "c": 5.581, "beta": 106.71}, "sites": [["Pd", "4i", 0.0982, 0, 0.4431], ["Pd", "4i", 0.1571, 0, 0.9652], ["Pd", "4i", 0.2892, 0, 0.6944], ["Pd", "4i", 0.4752, 0, 0.234], ["Ga", "4i", 0.3167, 0, 0.283], ["As", "2a", 0, 0, 0]], "relaxed_in": "r²SCAN", "starting_structure": "a calculated one from the Alexandria database"}, "ground_state": {"method": "r²SCAN", "program": "our DFT code", "energy_above_hull_meV_per_atom": 21, "magnetic_order": "none"}, "run_times": {"this_property": ["Our DFT code, r²SCAN single point with Bader charges (11 atoms, 576 k-points): 24 s on 16 vCPUs (AMD EPYC)."]}}